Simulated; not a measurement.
{"formula": "AgBSe2", "space_group": "C2/c", "property": "spin–orbit splittings at the band edges", "method": {"name": "r²SCAN with spin–orbit coupling", "program": "dft", "known_error": "In our tests on 11 semiconductors with no atom heavier than tellurium, r²SCAN's split-off energies were typically 5% under the measured ones (in Carrier and Wei, arXiv:cond-mat/0403409), while its gaps are usually too narrow, and its spin splittings have had only one test against measurement (Sakano et al., arXiv:1205.3005)."}, "notes": ["The bands, and so the gap, were made self-consistent with spin–orbit coupling, with no atom moved.", "The crystal has an inversion, which with time reversal keeps every level twofold, so no band's spins are split.", "Coordinates of k are in the reciprocal axes of the conventional cell.", "The remaining notes are on the crystal's structure and ground state.", "r²SCAN puts Cu's and Ag's filled d levels too high, so such a compound's gap is typically 0.6 to 1.1 eV too narrow, and can close."], "caution": "The crystal's structure or ground state is in some doubt; see the notes after the results.", "values": {"r²SCAN_gap_without_the_coupling_eV": 1.22, "r²SCAN_gap_with_the_coupling_eV": 1.22, "valence_top_at": "near k = (0.08, 1, 0.04)", "conduction_bottom_at": "near k = (0.11, 0, −0.52)", "valence_spin_splitting_meV": 0, "valence_spin_splitting_coefficient_α_eV_Å": 0, "conduction_spin_splitting_meV": 0, "conduction_spin_splitting_coefficient_α_eV_Å": 0}, "structure": {"cell": {"a": 7.911, "b": 8.228, "c": 5.551, "beta": 122.29}, "sites": [["Ag", "4e", 0, 0.0558, 0.25], ["B", "4e", 0, 0.5088, 0.25], ["Se", "8f", 0.1677, 0.3724, 0.1419]], "relaxed_in": "r²SCAN", "starting_structure": "a calculated one from the Alexandria database"}, "ground_state": {"method": "r²SCAN", "program": "dft", "energy_above_hull_meV_per_atom": 85, "magnetic_order": "none"}, "notes_on_the_results": {"notes": ["Without the coupling, neither edge is a threefold level that lies clear of the other bands, so no split-off energy is given.", "The remaining notes are on the crystal's structure and ground state.", "Another structure of this formula, one built by analogy with a form of CuBSe₂, in space group I-42d, lies 32 meV per atom below the crystal."]}, "run_times": {"this_property": ["r²SCAN+SOC single point with band energies (8 atoms, 60 k-points, with a search for the band edges over many further k-points): 22 s on 16 vCPUs (Intel Xeon)."]}}